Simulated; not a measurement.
{"step": "SiBr3Cl* → SiBr2Cl* + Br*", "face": "C49-TiSi₂(021)", "about": "Part of a network of reactions for the thermal atomic layer deposition of TiSi2 on itself. The slab was cut from the crystal at rev-vdW-DF2's lattice (a = 3.537, b = 13.585, c = 3.572 Å), and is 8.6 Å thick, with its lowest 56% of atoms held and Si outermost. In rev-vdW-DF2 it had the lowest surface energy, by only 0.1%, of 34 endings of 9 low-index faces that aren't polar, each in its smallest cell, at chemical potentials midway between those of the film's equilibria with its two neighbouring solids. In rev-vdW-DF2's tests of this slab with Cl, CO and an adatom, a finer k-mesh than the energies' moved an energy of adsorption by up to 0.010 eV (0.7%), a wider cell (where the site was the same) by 0.01 eV (0.8%), and more held layers by 0.04 eV (3.3%), where the percentages are of those energies' mean size. By rev-vdW-DF2's static energies this ending would take up more Si even at the film's Si-poor limit, so a lone fragment here binds to a face that would probably be partly covered. The solid TiSi2 of a cycle's reactions is the usual form, against which this one's static energy is -0.015 eV an atom in rev-vdW-DF2. The film is taken to be this form of the crystal, though it may grow in another, or be amorphous.", "method": "Plane-wave PAW DFT in our DFT code. rev-vdW-DF2 made the structures and vibrations, from starts that learned potentials proposed, and r²SCAN+rVV10, optB88-vdW and RPBE are single points on those structures. optB88-vdW is close kin to rev-vdW-DF2, so their agreement shows little, and RPBE has no dispersion, so it binds large fragments too weakly. A star marks what is adsorbed. Each fragment is alone in its cell on a clean face, where a film that grows is crowded and rough. Energies are electronic, with no zero-point energy unless they say so. The slab is Ti30Si60, with its lowest 50 atoms held, in a cell of 1.36 nm² by 27.5 Å, with a dipole correction. Its k-mesh is 2×2 shifted for structures and 3×3 for energies, which are extrapolated from a Gaussian smearing of 0.2 eV. Each energy had a search for lower electronic states. rev-vdW-DF2's also tested for a magnet, and the other methods have spin only where it found one. Wavenumbers are with the slab held still, so by the reduced mass the stretch of a bond to one of its atoms is too low, by up to about half where that atom is much the lighter. Reactants and products are each at their lowest found, and apart, from runs that aren't among those timed here. For a metal complex that any cycle doses, a whole silane, H2, O2, O3 and N2O, that is only among the forms in which it lands from the gas. Free molecules and solids were relaxed in rev-vdW-DF2 too, in cells and meshes of their own, and each method has one cutoff for them and the slab. Atoms count as bonded within 1.22 times the sum of their covalent radii plus 0.1 Å, and hollows of different stacking aren't told apart.", "search": "The learned potential PET-MAD began 18 scans and 40 guesses with the bonds half made, and refined the lowest, which it also tried at 24 other places. Another learned potential climbed from 32 copies of the lowest tops. DFT tried 3 of the lowest paths, and a lower one may exist. Moves between sites and conformers are taken to be faster than the step. One calculator jumped between all these structures, which is the likely cause of any warning on its trajectory's energy.", "known_errors": ["Against 15 barriers of small molecules on Ru, Rh, Ir and NiAl, derived from measurements (three are those of functionals that match molecular beams, one of them RPBE), the mean absolute error was 0.41 eV (46% of the mean size) in rev-vdW-DF2, 0.50 (55%) in r²SCAN+rVV10, 0.35 (39%) in optB88-vdW and 0.16 (18%) in RPBE. On average rev-vdW-DF2 put the 7 from the gas 0.56 eV (77%) too low, the 5 splittings on the surface 0.29 eV (31%) too low and the 3 recombinations 0.28 eV (22%) too high. In rev-vdW-DF2, 29 differences between them of over 0.2 eV (0.87 on average) were 58% off, and 86% had the right sign. So rev-vdW-DF2 missed our pass mark (0.2 eV and 25%, with differences under 50% off and 85% right in sign). RPBE met it. Trends between faces are barely tested. No measured case had a halogen, a precursor or a large ligand, or was on Mo or a silicide.", "A random 162 steps were searched again on PET-MAD alone, about three times as hard and from another seed. In rev-vdW-DF2 its top was over 0.1 eV lower (about 14% of a typical barrier) in 24, and that much higher in 11. Only 10 of the lower ones were converged saddles that lead to the products, and those were at most 0.5 eV lower.", "As a test of the program alone, VASP made r²SCAN+rVV10 single points on the same structures for 1099 steps of smaller fragments without spin. Its barriers differed from our DFT code's by a mean 0.004 eV (0.6% of their mean size), and by at most 0.03."], "outcome": "The top is a saddle that was converged on DFT's forces, with a negative curvature along its mode. DFT relaxations from its two sides gave the structures before and after it. Those could stop at 0.05 eV/Å, so either may be a shelf and no true minimum. It's the highest point of a path of several stages, not all of which DFT followed. The reactants are still whole on both sides of this saddle, so it only changes how they're bound. ", "top_above_the_reactants_eV": {"rev-vdW-DF2": 0.42, "r²SCAN+rVV10": 0.53, "optB88-vdW": 0.46, "RPBE": 0.88, "range": "0.46 eV, 80% of their mean size (0.11 eV without RPBE)"}, "top_above_the_free_molecule_eV": {"rev-vdW-DF2": -0.02, "r²SCAN+rVV10": 0.09, "optB88-vdW": -0.1, "RPBE": 1.11, "range": "1.21 eV, 367% of their mean size (0.19 eV without RPBE)", "signs": "differ"}, "reaction_energy_eV": {"rev-vdW-DF2": -1.37, "r²SCAN+rVV10": -1.48, "optB88-vdW": -1.31, "RPBE": -0.79, "range": "0.69 eV, 56% of their mean size (0.17 eV without RPBE)", "signs": "agree"}, "rates": {"about": "By transition-state theory, at kT/h over the highest in free energy of the top and the two sides, with no tunnelling, diffusion or count of equivalent paths. Where two fragments meet, a constant is per site, and is to be multiplied by both coverages. The adsorbate's atoms vibrate harmonically on a rigid slab, with imaginary modes and those under 50 cm⁻¹ raised to that, which understates the entropy of what is loosely bound.", "°C": [200, 300, 400], "forward": {"rev-vdW-DF2_zero_point_change_to_the_top_eV": -0.02, "rev-vdW-DF2_prefactor_over_the_top_at_300_°C_per_s": "3.3e+12", "log10_rate_constant_per_s": {"rev-vdW-DF2": [8.2, 9.0, 9.5], "r²SCAN+rVV10": [7.0, 8.0, 8.7], "optB88-vdW": [7.8, 8.7, 9.3], "RPBE": [3.3, 4.9, 6.1], "range": [4.9, 4.1, 3.4], "range_without_RPBE": [1.2, 1.0, 0.8]}}, "backward": {"rev-vdW-DF2_zero_point_change_to_the_top_eV": -0.01, "rev-vdW-DF2_prefactor_over_the_top_at_300_°C_per_s": "3.6e+12", "log10_rate_constant_per_s": {"rev-vdW-DF2": [-6.5, -3.1, -0.8], "r²SCAN+rVV10": [-8.8, -5.0, -2.4], "optB88-vdW": [-6.2, -2.9, -0.6], "RPBE": [-5.2, -2.1, 0.1], "range": [3.6, 2.9, 2.5], "range_without_RPBE": [2.6, 2.1, 1.8]}}, "from_the_gas": {"about": "Of an ideal gas that is trapped at every collision, and then either leaves or takes this step, on 15 sites a nm².", "collisions_per_site_and_s_at_10_Pa": [4600.0, 4200.0, 3900.0], "log10_chance_per_collision": {"rev-vdW-DF2": [-4.8, -4.6, -4.4], "r²SCAN+rVV10": [-5.9, -5.5, -5.2], "optB88-vdW": [-3.9, -3.9, -3.8], "RPBE": [-16.7, -14.5, -12.9], "range": [12.8, 10.6, 9.1], "range_without_RPBE": [2.0, 1.6, 1.4]}}}, "in_rev-vdW-DF2": {"apart": {"SiBr3Cl*": "no bond to the slab", "Br*": "Br to 1 Si and 1 Ti", "SiBr2Cl*": "Si to 1 Si"}, "along_the_path": {"before": {"eV_against_the_top_on_the_structures_mesh": -0.4, "parting_Si2–Br4_Å": 2.21, "bonded": "no bond to the slab"}, "top": {"eV_against_the_top_on_the_structures_mesh": 0.0, "parting_Si2–Br4_Å": 2.32, "bonded": "Br to 1 Ti"}, "after": {"eV_against_the_top_on_the_structures_mesh": -0.73, "parting_Si2–Br4_Å": 2.4, "bonded": "Si to 1 Si; Br to 1 Si and 1 Ti; Br to 1 Ti"}}, "at_the_top": {"bonds_to_the_slab_Å": {"Br4–Ti(s)": [2.93]}, "own_bonds_Å": {"Cl1–Si2": 2.08, "Si2–Br3": 2.25, "Si2–Br4": 2.32, "Si2–Br5": 2.24}, "bader_charge_e": -0.23, "bader_charges_e": {"Cl1": -0.71, "Si2": 2.3, "Br3": -0.61, "Br4": -0.59, "Br5": -0.61}, "work_function_eV": {"clean": 4.95, "with_it": 5.11}, "d_band_centre_of_the_bonded_atoms_when_clean_eV": 1.01, "largest_move_of_a_slab_atom_Å": 0.13, "wavenumbers_cm-1": "87i 16 26 34 35 49 70 91 99 152 161 207 400 431 478", "structure_Å": "Cl1 0.00 0.00 4.81; Si2 -0.36 -0.35 2.79; Br3 0.20 -2.52 2.62; Br4 1.10 1.28 2.01; Br5 -2.57 -0.03 2.66; Ti(s) 1.24 1.49 -0.91"}}, "notes": ["SiBr3Cl* is taken as it lands from the gas, with no full bond from its Si to the slab. A form with one may be much lower, and may be the one in which it lands on another face.", "In RPBE the reactant lies above the free molecule at this structure, so that method's rates here mean little."], "run_times": ["a search for a fragment's poses with the learned potential PET-MAD (95 atoms): 645 s on 16 vCPUs (Intel Xeon).", "a search for a step's saddles with the learned potential PET-MAD (95 atoms): 1,036 s on 16 vCPUs (Intel Xeon).", "rev-vdW-DF2 search for a saddle and its ends in our DFT code, with the learned potential PET-MAD choosing the steps (95 atoms): 5,672 s on 16 vCPUs (AMD EPYC).", "rev-vdW-DF2 relaxation of a slab in our DFT code (90 atoms): 52 s on 16 vCPUs (Intel Xeon).", "rev-vdW-DF2 single point on a slab in our DFT code, with a search for lower electronic states, 3 runs (90 to 95 atoms): 22 to 401 s each on 16 vCPUs (AMD EPYC).", "r²SCAN+rVV10 single point on a slab in our DFT code, with a search for lower electronic states, 2 runs (90 to 95 atoms): 124 to 447 s each on 16 vCPUs (AMD EPYC, Intel Xeon).", "optB88-vdW single point on a slab in our DFT code, with a search for lower electronic states, 2 runs (90 to 95 atoms): 68 to 74 s each on 16 vCPUs (AMD EPYC, Intel Xeon).", "RPBE single point on a slab in our DFT code, with a search for lower electronic states, 2 runs (90 to 95 atoms): 32 to 38 s each on 16 vCPUs (AMD EPYC).", "searches for saddles and their ends with a learned potential, and not DFT (95 atoms): 18 s on one shared H100.", "rev-vdW-DF2 force constants of an adsorbate by finite differences in our DFT code (95 atoms): 399 s on 16 vCPUs (AMD EPYC)."]}